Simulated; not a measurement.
{"formula": "Na3Pu2SbSe6", "space_group": "C2/m", "property": "effective masses", "method": {"name": "r²SCAN+rVV10 without spin–orbit coupling or phonons, as the bare bands' conductivity masses, averaged over each edge's carriers at 300 K", "program": "The DFT code and BoltzTraP2 26.3.1"}, "notes": ["A carrier's mass is the harmonic mean over directions.", "The distance to the next band is the least at one k-point, among the states within 0.1 eV of the edge.", "A density-of-states mass is that of one band with both spins which would hold as many carriers.", "The moments are held in their order, which a real crystal may have lost at 300 K. Another order, even of nearly the same energy, can halve or double a heavy mass.", "Values are capped at 50 mₑ. A heavier mass is only rough, and the interpolation's noise can make it far too light.", "In reality an actinide's 5f bands are much changed by spin–orbit coupling and by correlation, which are left out, so the figures for any edge that is made of them are only a rough guide.", "Coordinates of k are in the reciprocal axes of the conventional cell.", "The remaining notes are on the crystal's structure and ground state.", "A partly filled 5f shell has several states in r²SCAN, and a calculation can end in one that is up to 0.1 eV per atom above the lowest, with another gap and another ranking of the magnetic orders.", "r²SCAN puts the filled 5f levels of plutonium too high and the empty ones too low, so the real gap may be much wider than r²SCAN's.", "With spin–orbit coupling a gap in r²SCAN+rVV10 is usually too narrow, so it needn't be nearer the real one than the gap without.", "r²SCAN+rVV10 can choose the wrong magnetic order, or give one to a crystal that really has none."], "caution": "Some of these results are doubtful; see the notes after them.", "values": {"electron_mass_mₑ": 10, "electron_masses_by_direction_mₑ": {"along a": 5.4, "along b": 9.5, "normal to the ab plane": "over 50"}, "electron_density_of_states_mass_mₑ": 11, "effective_density_of_conduction_states_at_300_K_per_cm3": 8.6e+20, "conduction_bottom_at": "zone-boundary point k = (0.5, 0.5, 0)", "distance_to_the_next_conduction_band_of_its_spin_eV": 0.0, "distance_to_the_conduction_bottom_of_the_other_spin_eV": 1.03, "hole_mass_mₑ": 3.8, "hole_masses_by_direction_mₑ": {"at 15° from [10−1]": 2.6, "along b": 3.6, "at 16° from [101]": 7.7}, "hole_density_of_states_mass_mₑ": 2.5, "effective_density_of_valence_states_at_300_K_per_cm3": 1e+20, "valence_top_at": "near k = (0.14, 0.02, −0.1)", "distance_to_the_next_valence_band_of_its_spin_eV": 0.0, "distance_to_the_valence_top_of_the_other_spin_eV": 0.71}, "structure": {"cell": {"a": 7.308, "b": 12.57, "c": 7.236, "beta": 109.55}, "sites": [["Na", "2a", 0, 0, 0], ["Na", "4g", 0, 0.3362, 0], ["Pu", "4h", 0, 0.1673, 0.5], ["Sb", "2d", 0, 0.5, 0.5], ["Se", "4i", 0.2491, 0, 0.7332], ["Se", "8j", 0.2426, 0.3354, 0.7373]], "relaxed_in": "r²SCAN+rVV10", "starting_structure": "a calculated one from the Alexandria database"}, "ground_state": {"method": "r²SCAN+rVV10", "program": "dft", "energy_above_hull_meV_per_atom": 8, "magnetic_order": "ferromagnetic", "kind_of_order_is_decided_in_this_method": false}, "notes_on_the_results": {"notes": ["Electrons, whose edge lies at the zone-boundary point k = (0.5, 0.5, 0): 5.43 mₑ along a, 9.47 along b and 93 normal to the ab plane, with a harmonic mean of 9.98. Their density-of-states mass, that of one band with both spins which would hold as many carriers as all their valleys do, is 10.6 mₑ. At the edge's own wavevector, the next band of its spin lies 0.19 eV higher. Among the states within 0.1 eV of the edge, that vertical distance falls to zero. The other spin's edge lies about 1.03 eV higher.", "HSE06 puts the conduction bottom at zone-boundary point k = (0.5, 0.5, −0.5), so the electrons' masses may differ from these.", "HSE06 puts the valence top near k = (0.21, 0, −0.05), so the holes' masses may differ from these.", "The gap of these bands, 0.68 eV, is well under HSE06's, 2.01, so their edges may be other states than the real ones, or have other shapes.", "The remaining notes are on the crystal's structure and ground state.", "The ground state's moments on plutonium are the spins alone, without the orbital moments that spin–orbit coupling brings. The real moments on plutonium, and their order, may be quite different, or they may vanish.", "The magnetic order is undecided, since the lowest states are too close to rank with confidence."], "on_the_method": {"known_error": "We have no test on magnets or on bands as narrow as its electrons' and holes', whose masses depend strongly on the functional, and whose real carriers often hop as small polarons."}}, "run_times": {"this_property": ["r²SCAN+rVV10 single point with band energies, 6 runs (12 atoms, 150 k-points, spin-polarised): from 4.5 min (bands at 320 k-points) to 9.2 min (bands at 63 k-points) on 16 vCPUs (Intel Xeon), summing to 43 min.", "BoltzTraP2, band interpolation and Boltzmann transport (12 atoms, 10 bands, 567 irreducible k-points): 5 s on 4 vCPUs (AMD EPYC).", "Together these used 11 vCPU-hours."]}}